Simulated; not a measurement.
{"formula": "MgInSn2", "space_group": "Cmcm", "property": "Mössbauer parameters", "of": {"nucleus": "119Sn"}, "method": {"name": "r²SCAN", "program": "dft", "known_error": "In our tests its isomer shifts missed 27 measured ones by 0.12 mm/s on average, and its splittings were typically a quarter off, and too large for tin(II)."}, "notes": ["The parameters are for atoms at rest. Velocities are for the γ ray of 23.87 keV. The splitting has the sign of eQVzz, for the excited level's tabulated quadrupole moment Q of −132 mb (Stone, IAEA, INDC(NDS)-0833, 2021).", "The isomer shift is against CaSnO₃ or SnO₂, from the density at the nucleus by a straight line that is fitted to the measured shifts of 27 sites. How well it ranks similar crystals hasn't been tested.", "Spin–orbit coupling is left out, which can move the gradients at and beside In and Sn. In our tests it moved some heavy elements' by next to nothing, and Bi's in Bi₂Se₃ by over half.", "The remaining notes are on the crystal's structure and ground state.", "r²SCAN puts grey tin, the reference for Sn, about 0.1 eV per atom too far below white tin, the metal (against the real difference in Mehl et al., arXiv:2010.07168). So a metal's formation energy can be about 0.1 eV too high for each Sn atom, as our fit to measured intermetallics also finds, with a wide scatter. That changes its energy above the hull only where elemental Sn is a competing phase."], "caution": "The crystal's structure or ground state is in some doubt; see the notes after the results.", "structure": {"cell": {"a": 4.291, "b": 11.049, "c": 8.97}, "sites": [["Mg", "4c", 0, 0.1824, 0.25], ["In", "4c", 0, 0.909, 0.25], ["Sn", "8f", 0, 0.3572, 0.5131]], "relaxed_in": "r²SCAN", "starting_structure": "a calculated one from the Alexandria database"}, "values": {"sites": {"Sn": {"isomer_shift_mm_per_s": 2.6, "quadrupole_splitting_mm_per_s": -0.75, "Vzz_1e21_V_per_m2": 8.7, "asymmetry": 0.48, "Vzz_axis": "towards a neighbouring Sn"}}}, "ground_state": {"method": "r²SCAN", "program": "dft", "energy_above_hull_meV_per_atom": 140, "magnetic_order": "none"}, "notes_on_the_results": {"notes": ["By Löwdin's projections, Sn's valence shell holds 1.65 s and 2.75 p electrons, of which the p orbital along the axis of Vzz holds 0.79 electrons, and the two across it 0.98 each on average. These counts move charge from anions to cations, so they compare only between sites with like neighbours, and to about 0.03 electron. In our tests an imbalance of under 0.2 electron followed the gradient poorly. In a few test crystals an s electron was worth about +3.6 mm/s of shift, and a p electron −0.4.", "The remaining notes are on the crystal's structure and ground state.", "The crystal's relaxation moved far from the starting structure.", "Another structure of this formula, one from Alexandria in space group Cmmm, lies 23 meV per atom below the crystal."]}, "run_times": {"this_property": ["r²SCAN single point with electric field gradients, 2 runs (8 atoms): 8 s (864 k-points) and 26 s (1,920 k-points) on 16 vCPUs (Intel Xeon).", "r²SCAN single point (8 atoms, 432 k-points): 49 s on 4 vCPUs (Intel Xeon).", "Together these used 12 vCPU-minutes."]}}